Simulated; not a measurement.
{"formula": "Li11Nb12O36", "space_group": "P1", "property": "orbital make-up of the electronic states", "method": {"name": "r²SCAN, with Löwdin's projections of the states", "program": "our DFT code", "known_error": "In our tests on 61 crystals, our DFT code and VASP agreed within 0.05 eV on a centre and 1 point on a share nine times in ten, but another choice of orbitals often changes a share by 10 to 60% of itself, and typically moves a centre by 0.1 eV, or by 0.3 for an early metal's d and 0.7 for a metal's p."}, "notes": ["Our DFT code projects the states on free atoms' orbitals, made orthogonal by Löwdin's method, and our own script averages over energy, so counts and shares are approximate.", "A shell's centre is the mean energy of the middle 80% of its filled states, over all its element's atoms, and its marks are the means around their 10% and 90% points. Its count includes its share of the bonds, so a formally empty shell has one too.", "What a shell has below the lowest energy that is counted, as in the 2s bands of N, O and F, is left out, so its count can be short.", "Energies are from the valence-band top, and states are counted down to −12 eV. A shell may have gaps between its marks, so its centre is a mean and needn't be a level. Weight in a distant band can pull a mark far out, and the centre too.", "The shares of the highest filled and the lowest empty state are means over any states that are degenerate with them. Those within 0.3 eV can differ, since a flatter band nearby can outweigh that state.", "The rest of the states lies in shells that aren't named, such as most elements' outer s, or in no orbital, as between the atoms. Most metals' empty p shells aren't projected on, so their neighbours' counts and shares take in part of that weight.", "The remaining notes are on the crystal's structure and ground state.", "Where the moments lie on non-metals, the gap in r²SCAN can be far narrower than a hybrid functional's.", "r²SCAN can choose the wrong magnetic order, or give one to a crystal that really has none."], "caution": "The crystal's structure or ground state is in some doubt; see the notes after the results.", "structure": {"cell": {"a": 5.169, "b": 5.494, "c": 25.488, "alpha": 86.64, "beta": 90.07, "gamma": 62.09}, "sites": [["Li", "1a", 0, 0, 0], ["Li", "1a", -0.0077, 0.005, 0.5006], ["Li", "1a", -0.0035, 1.002, 0.7509], ["Li", "1a", 0.1273, 0.7815, 0.2389], ["Li", "1a", 0.3279, 0.3345, 0.8339], ["Li", "1a", 0.3283, 0.3373, 0.5845], ["Li", "1a", 0.3366, 0.3385, 0.0834], ["Li", "1a", 0.3289, 0.3378, 0.3347], ["Li", "1a", 0.6601, 0.6698, 0.6676], ["Li", "1a", 0.6654, 0.667, 0.9177], ["Li", "1a", 0.6614, 0.6739, 0.4191], ["Nb", "1a", 0.0679, 0.9153, 0.1189], ["Nb", "1a", 0.0391, 0.9147, 0.8707], ["Nb", "1a", 0.0379, 0.9179, 0.6211], ["Nb", "1a", 0.0353, 0.9205, 0.3705], ["Nb", "1a", 0.3695, 0.2504, 0.7042], ["Nb", "1a", 0.3803, 0.247, 0.9535], ["Nb", "1a", 0.3698, 0.2531, 0.4547], ["Nb", "1a", 0.441, 0.2099, 0.2034], ["Nb", "1a", 0.7114, 0.5777, 0.2905], ["Nb", "1a", 0.7245, 0.5789, 0.0382], ["Nb", "1a", 0.7064, 0.5826, 0.7875], ["Nb", "1a", 0.7011, 0.5855, 0.5378], ["O", "1a", 0.1038, 0.5398, 0.4077], ["O", "1a", 0.1074, 0.5306, 0.9065], ["O", "1a", 0.1478, 0.3149, 0.0137], ["O", "1a", 0.1419, 0.3235, 0.5143], ["O", "1a", 0.1962, -0.0075, 0.4305], ["O", "1a", 0.1977, -0.0152, 0.9304], ["O", "1a", 0.2908, 0.0797, 0.1381], ["O", "1a", 0.2815, 0.0712, 0.6385], ["O", "1a", 0.3061, 0.74, 0.5552], ["O", "1a", 0.321, 0.7363, 0.0573], ["O", "1a", 0.3262, 0.5366, 0.1617], ["O", "1a", 0.3548, 0.5339, 0.6568], ["O", "1a", 0.4491, 0.8699, 0.2427], ["O", "1a", 0.4384, 0.866, 0.7401], ["O", "1a", 0.4804, 0.6593, 0.3495], ["O", "1a", 0.4769, 0.6535, 0.8472], ["O", "1a", 0.5302, 0.3202, 0.7639], ["O", "1a", 0.5159, 0.3462, 0.2652], ["O", "1a", 0.6152, 0.405, 0.4723], ["O", "1a", 0.6174, 0.4018, 0.9716], ["O", "1a", 0.6419, 0.0695, 0.888], ["O", "1a", 0.6421, 0.0775, 0.3884], ["O", "1a", 0.6928, 0.8642, 0.9889], ["O", "1a", 0.6875, 0.8683, 0.4902], ["O", "1a", 0.7774, 0.2013, 0.0748], ["O", "1a", 0.77, 0.2019, 0.5738], ["O", "1a", 0.8089, -0.0117, 0.6807], ["O", "1a", 0.8373, -0.0064, 0.1827], ["O", "1a", 0.8624, 0.6556, 0.5975], ["O", "1a", 0.8828, 0.6614, 0.0935], ["O", "1a", 0.9568, 0.7378, 0.3061], ["O", "1a", 0.9496, 0.7358, 0.8049], ["O", "1a", 0.9743, 0.4039, 0.7217], ["O", "1a", 1.0038, 0.3891, 0.2272], ["O", "1a", 1.0271, 0.2096, 0.3246], ["O", "1a", 1.023, 0.1985, 0.8232]], "relaxed_in": "r²SCAN", "starting_structure": "a calculated one from the Materials Project"}, "values": {"filled_shells": {"Nb 4d": {"electrons_per_atom": 2.5, "centre_eV": -3.41, "lower_mark_eV": -4.7, "upper_mark_eV": -1.4}, "O 2p": {"electrons_per_atom": 4.9, "centre_eV": -2.0, "lower_mark_eV": -4.2, "upper_mark_eV": -0.4}}, "shares_within_0.3_eV_of_the_valence_band_top_percent": {"O 2p": 97, "Nb 4d": 1, "the rest": 2}, "shares_within_0.3_eV_of_the_conduction_band_bottom_percent": {"O 2p": 91, "Nb 4d": 7, "the rest": 3}, "shares_of_the_highest_filled_state_percent": {"O 2p": 98, "Nb 4d": 1, "the rest": 1}, "shares_of_the_lowest_empty_state_percent": {"O 2p": 89, "Nb 4d": 7, "the rest": 3}, "other_spins_edge_below_the_valence_band_top_eV": 0.13, "other_spins_edge_above_the_conduction_band_bottom_eV": 2.51, "top_and_bottom_have_opposite_spins": false}, "ground_state": {"method": "r²SCAN", "program": "our DFT code", "energy_above_hull_meV_per_atom": 29, "magnetic_order": "ferromagnetic", "kind_of_order_is_decided_in_this_method": false}, "notes_on_the_results": {"notes": ["The remaining notes are on the crystal's structure and ground state.", "The crystal's relaxation moved far from the starting structure.", "The magnetic order is undecided, since the lowest states are too close to rank with confidence."]}, "run_times": {"this_property": ["Our DFT code, r²SCAN single point with density of states (59 atoms, 90 k-points, 432-point k-mesh for the density of states, spin-polarised): 34 min on 16 vCPUs (AMD EPYC)."]}}